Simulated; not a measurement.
{"material": "monolayer GaSe on Ti(0001)", "family": "contacts to monolayer semiconductors", "design": {"channel": "GaSe", "contact": "Ti", "face": null}, "system": "monolayer GaSe on Ti(0001)", "channel": "GaSe", "contact": "Ti", "contact_structure": "hcp", "contact_face": "(0001)", "method": "One unstrained sheet on a slab of the contact, relaxed in r²SCAN+rVV10 by our DFT code, with 0.1 eV of Gaussian smearing, from a structure that the learned potential PET-MAD had chosen and relaxed. The free sheet's HSE06 band edges, with spin–orbit shifts from r²SCAN in VASP, are placed by the electrostatic potential at the sheet's innermost atoms. The values are the cells' weighted mean.", "check_against_measurements": {"summary": "Against published spectra of 18 monolayers on clean conductors (such as those of Bruix et al.), hole barriers were 0.20 eV off (root mean square, and 0.64 at worst), and the change from one channel to another 0.13 eV off, while three monolayer transistors' electron barriers (Xing et al. and Liu et al.) were 0.16 to 0.63 eV under the calculated ones. The change from one contact to another is much less sure: in those spectra it was 0.23 eV off, no better than predicting no change (0.20), and in devices, mostly of thicker flakes that were calculated as one sheet, it was 0.34 eV off against 0.42, a gain that rests on one laboratory's series, with only 5 of 14 large calculated changes measured at half their size or more. One more measured contact gave no result, as its relaxation didn't settle. A later comparison, with one spectrum each of MoSSe, WSSe, PtTe₂, phosphorene, arsenene and PbI₂ (such as that of Sakano et al.), was worse: their hole barriers were 0.38 eV off (0.73 for phosphorene), and a change of channel 0.41 eV, against 0.73 for predicting none. Beyond those, only the dichalcogenides of Mo and W, PtSe₂, InSe and GaSe were compared. The other properties, the metallic compounds and most of the other contacts weren't.", "properties": {"electron barrier": {"bar": "missed, with an error of 0.23 eV in a change of contact in spectra, against 0.20 for predicting no change, though it met the bar in devices and, over all the spectra, for a change of channel", "least_change_taken_as_resolved": "0.45 eV"}, "hole barrier": {"bar": "missed, with an error of 0.23 eV in a change of contact in spectra, against 0.20 for predicting no change, though it met the bar in devices and, over all the spectra, for a change of channel", "least_change_taken_as_resolved": "0.45 eV"}}, "failed": {"a barrier's change between two contacts, against spectra": "an error in a change of 0.23 eV, against a bar of 0.40 and 0.20 for predicting no change, though it beat that against devices"}}, "limits": "This is an ideal, clean and static contact to an undoped sheet, unlike a metal that is evaporated straight onto one. The free sheet's edges are moved rigidly, which leaves out the contact's screening of the gap and the mixing of their states. Barriers read from transistors can be far lower. Only pure Fe, Co and Ni have spin, and no charge density wave is looked for, though a contact's free top layer can relax into one. The sheet can shift one thin slab's work function by up to about 0.3 eV.", "caution": "Some of these results are doubtful; see the notes after them.", "definitions": "The electron barrier is the sheet's conduction edge less the Fermi level, and the hole barrier the Fermi level less its valence edge. The spacing is between the two facing planes of atoms. The work of separation parts the two without letting either relax.", "free_sheet": {"structure": "GaSe type", "lattice_A": [3.75, 3.75], "ionisation_energy_eV": 6.312, "electron_affinity_eV": 3.324}, "values": {"electron_barrier_eV": 1.585, "hole_barrier_eV": 1.403, "work_function_of_slab_underside_eV": 4.753, "vacuum_level_change_on_adding_sheet_eV": 0.194, "rigid_work_of_separation_J_per_m2": 5.007, "spacing_between_outer_planes_A": 1.899}, "cells": [{"contact_thickness": "4 planes", "contact_strains": [-0.0217, -0.0217], "area_A2": 85.26, "weight": 0.5, "values": {"electron_barrier_eV": 1.571, "hole_barrier_eV": 1.417, "work_function_of_slab_underside_eV": 4.745, "vacuum_level_change_on_adding_sheet_eV": 0.182, "rigid_work_of_separation_J_per_m2": 5.02, "spacing_between_outer_planes_A": 1.892}, "largest_force_eV_per_A": 0.026, "structure_from_learned_potential": {"cell_A": [[-1.875, 9.743, 0.0], [-7.5, -6.496, 0.0], [0.0, 0.0, 28.642]], "symbols": ["Ga", "Ga", "Se", "Se", "Ga", "Ga", "Se", "Se", "Ga", "Ga", "Se", "Se", "Ga", "Ga", "Se", "Se", "Ga", "Ga", "Se", "Se", "Ga", "Ga", "Se", "Se", "Ga", "Ga", "Se", "Se", "Ti", "Ti", "Ti", "Ti", "Ti", "Ti", "Ti", "Ti", "Ti", "Ti", "Ti", "Ti", "Ti", "Ti", "Ti", "Ti", "Ti", "Ti", "Ti", "Ti", "Ti", "Ti", "Ti", "Ti", "Ti", "Ti", "Ti", "Ti", "Ti", "Ti", "Ti", "Ti", "Ti", "Ti", "Ti", "Ti", "Ti", "Ti", "Ti", "Ti", "Ti", "Ti", "Ti", "Ti", "Ti", "Ti", "Ti", "Ti"], "positions_A": [[-6.323, -1.035, 20.337], [-7.075, 0.021, 18.164], [-6.305, 1.093, 21.642], [-5.49, 0.151, 16.084], [-8.144, 2.223, 20.501], [-8.735, 1.978, 18.155], [-8.133, 4.461, 21.412], [-7.996, 2.697, 15.951], [-4.558, 2.051, 20.184], [-3.909, 1.665, 17.758], [-4.43, 4.278, 21.308], [-4.526, 3.513, 16.104], [-6.266, 5.427, 20.089], [-5.183, 5.7, 17.787], [-6.354, 7.534, 21.441], [-6.834, 6.317, 15.879], [-0.708, 2.117, 20.19], [-1.399, 1.307, 17.971], [-0.653, 4.239, 21.458], [-0.72, 2.252, 15.765], [-2.467, 5.384, 20.354], [-2.601, 6.218, 18.048], [-2.549, 7.557, 21.6], [-1.793, 5.738, 15.77], [-4.453, 8.627, 20.425], [-3.762, 8.51, 18.064], [-4.486, 10.839, 21.436], [-3.99, 8.329, 15.608], [-0.231, 0.043, 14.128], [-0.773, 4.593, 13.882], [-2.187, 2.154, 13.818], [-3.161, -0.316, 13.758], [-3.514, -3.159, 13.9], [-2.678, 7.116, 13.87], [-3.604, 4.496, 13.98], [-4.921, 1.771, 14.107], [-5.626, -1.345, 14.037], [-6.503, -3.993, 13.947], [-6.499, 3.883, 14.267], [-7.476, 0.916, 14.219], [-3.125, 8.661, 11.644], [-2.188, 3.789, 11.644], [-3.125, 1.083, 11.644], [-4.063, -1.624, 11.644], [-6.875, 5.413, 11.644], [-4.063, 5.954, 11.644], [-5.0, 3.248, 11.644], [-5.938, 0.541, 11.644], [-6.875, -2.165, 11.644], [-0.312, 1.624, 11.644], [-7.813, 2.706, 11.644], [-1.25, 6.496, 11.644], [0.0, 0.0, 9.214], [-0.938, 4.872, 9.214], [-1.875, 2.165, 9.214], [-2.813, -0.541, 9.214], [-3.75, -3.248, 9.214], [-2.813, 7.037, 9.214], [-3.75, 4.33, 9.214], [-4.688, 1.624, 9.214], [-5.625, -1.083, 9.214], [-6.563, -3.789, 9.214], [-6.563, 3.789, 9.214], [-7.5, 1.083, 9.214], [-3.125, 8.661, 7.0], [-2.188, 3.789, 7.0], [-3.125, 1.083, 7.0], [-4.063, -1.624, 7.0], [-6.875, 5.413, 7.0], [-4.063, 5.954, 7.0], [-5.0, 3.248, 7.0], [-5.938, 0.541, 7.0], [-6.875, -2.165, 7.0], [-0.312, 1.624, 7.0], [-7.813, 2.706, 7.0], [-1.25, 6.496, 7.0]]}, "structure_after_dft": {"cell_A": [[-1.875, 9.743, 0.0], [-7.5, -6.496, 0.0], [0.0, 0.0, 28.642]], "symbols": ["Ga", "Ga", "Se", "Se", "Ga", "Ga", "Se", "Se", "Ga", "Ga", "Se", "Se", "Ga", "Ga", "Se", "Se", "Ga", "Ga", "Se", "Se", "Ga", "Ga", "Se", "Se", "Ga", "Ga", "Se", "Se", "Ti", "Ti", "Ti", "Ti", "Ti", "Ti", "Ti", "Ti", "Ti", "Ti", "Ti", "Ti", "Ti", "Ti", "Ti", "Ti", "Ti", "Ti", "Ti", "Ti", "Ti", "Ti", "Ti", "Ti", "Ti", "Ti", "Ti", "Ti", "Ti", "Ti", "Ti", "Ti", "Ti", "Ti", "Ti", "Ti", "Ti", "Ti", "Ti", "Ti", "Ti", "Ti", "Ti", "Ti", "Ti", "Ti", "Ti", "Ti"], "positions_A": [[-6.235, -1.099, 20.33], [-6.429, 0.211, 18.272], [-6.352, 1.021, 21.676], [-5.299, 0.161, 15.975], [-8.262, 2.139, 20.521], [-8.394, 1.656, 18.121], [-8.181, 4.419, 21.336], [-7.982, 2.744, 15.892], [-4.597, 1.911, 20.244], [-3.948, 1.718, 17.758], [-4.45, 4.193, 21.134], [-4.613, 3.578, 16.172], [-6.339, 5.304, 19.939], [-5.268, 5.627, 17.695], [-6.277, 7.401, 21.307], [-6.93, 6.413, 15.909], [-0.754, 2.141, 20.166], [-1.482, 1.493, 17.953], [-0.641, 4.257, 21.381], [-0.756, 2.328, 15.753], [-2.458, 5.42, 20.285], [-2.83, 6.257, 18.033], [-2.589, 7.463, 21.712], [-1.789, 5.741, 15.816], [-4.354, 8.51, 20.328], [-3.353, 8.794, 18.1], [-4.49, 10.736, 21.394], [-3.938, 8.327, 15.68], [-0.278, 0.052, 14.086], [-0.796, 4.617, 13.895], [-2.198, 2.134, 13.82], [-3.169, -0.304, 13.856], [-3.532, -3.153, 13.946], [-2.696, 7.116, 13.888], [-3.615, 4.478, 14.05], [-4.91, 1.821, 14.113], [-5.641, -1.332, 13.974], [-6.528, -3.96, 13.93], [-6.463, 3.955, 14.208], [-7.472, 0.914, 14.159], [-3.125, 8.661, 11.688], [-2.188, 3.789, 11.688], [-3.125, 1.083, 11.688], [-4.063, -1.624, 11.688], [-6.875, 5.413, 11.688], [-4.063, 5.954, 11.688], [-5.0, 3.248, 11.688], [-5.938, 0.541, 11.688], [-6.875, -2.165, 11.688], [-0.312, 1.624, 11.688], [-7.813, 2.706, 11.688], [-1.25, 6.496, 11.688], [0.0, 0.0, 9.253], [-0.938, 4.872, 9.253], [-1.875, 2.165, 9.253], [-2.813, -0.541, 9.253], [-3.75, -3.248, 9.253], [-2.813, 7.037, 9.253], [-3.75, 4.33, 9.253], [-4.688, 1.624, 9.253], [-5.625, -1.083, 9.253], [-6.563, -3.789, 9.253], [-6.563, 3.789, 9.253], [-7.5, 1.083, 9.253], [-3.125, 8.661, 7.055], [-2.188, 3.789, 7.055], [-3.125, 1.083, 7.055], [-4.063, -1.624, 7.055], [-6.875, 5.413, 7.055], [-4.063, 5.954, 7.055], [-5.0, 3.248, 7.055], [-5.938, 0.541, 7.055], [-6.875, -2.165, 7.055], [-0.312, 1.624, 7.055], [-7.813, 2.706, 7.055], [-1.25, 6.496, 7.055]]}}, {"contact_thickness": "5 planes", "contact_strains": [-0.0217, -0.0217], "area_A2": 85.26, "weight": 0.5, "values": {"electron_barrier_eV": 1.598, "hole_barrier_eV": 1.39, "work_function_of_slab_underside_eV": 4.761, "vacuum_level_change_on_adding_sheet_eV": 0.206, "rigid_work_of_separation_J_per_m2": 4.995, "spacing_between_outer_planes_A": 1.907}, "largest_force_eV_per_A": 0.023, "structure_from_learned_potential": {"cell_A": [[-1.875, 9.743, 0.0], [-7.5, -6.496, 0.0], [0.0, 0.0, 31.028]], "symbols": ["Ga", "Ga", "Se", "Se", "Ga", "Ga", "Se", "Se", "Ga", "Ga", "Se", "Se", "Ga", "Ga", "Se", "Se", "Ga", "Ga", "Se", "Se", "Ga", "Ga", "Se", "Se", "Ga", "Ga", "Se", "Se", "Ti", "Ti", "Ti", "Ti", "Ti", "Ti", "Ti", "Ti", "Ti", "Ti", "Ti", "Ti", "Ti", "Ti", "Ti", "Ti", "Ti", "Ti", "Ti", "Ti", "Ti", "Ti", "Ti", "Ti", "Ti", "Ti", "Ti", "Ti", "Ti", "Ti", "Ti", "Ti", "Ti", "Ti", "Ti", "Ti", "Ti", "Ti", "Ti", "Ti", "Ti", "Ti", "Ti", "Ti", "Ti", "Ti", "Ti", "Ti", "Ti", "Ti", "Ti", "Ti", "Ti", "Ti", "Ti", "Ti", "Ti", "Ti", "Ti", "Ti"], "positions_A": [[-6.323, -1.105, 22.715], [-6.874, 0.024, 20.541], [-6.32, 1.029, 24.018], [-5.391, 0.123, 18.417], [-8.196, 2.143, 22.901], [-8.639, 1.784, 20.544], [-8.155, 4.393, 23.792], [-8.0, 2.685, 18.372], [-4.564, 1.99, 22.584], [-3.906, 1.656, 20.148], [-4.43, 4.231, 23.654], [-4.523, 3.46, 18.465], [-6.297, 5.326, 22.442], [-5.261, 5.55, 20.126], [-6.334, 7.461, 23.761], [-6.833, 6.276, 18.242], [-0.721, 2.098, 22.591], [-1.409, 1.405, 20.335], [-0.68, 4.224, 23.832], [-0.723, 2.289, 18.126], [-2.479, 5.383, 22.671], [-2.793, 6.216, 20.388], [-2.57, 7.492, 24.028], [-1.796, 5.741, 18.172], [-4.418, 8.56, 22.767], [-3.62, 8.666, 20.442], [-4.487, 10.778, 23.814], [-3.981, 8.319, 18.005], [-0.234, 0.044, 16.548], [-0.779, 4.569, 16.293], [-2.192, 2.159, 16.183], [-3.157, -0.316, 16.164], [-3.515, -3.164, 16.27], [-2.674, 7.111, 16.265], [-3.6, 4.499, 16.358], [-4.933, 1.751, 16.458], [-5.642, -1.363, 16.381], [-6.504, -4.008, 16.308], [-6.502, 3.877, 16.696], [-7.482, 0.92, 16.601], [-3.125, 8.661, 14.018], [-2.188, 3.789, 14.018], [-3.125, 1.083, 14.018], [-4.063, -1.624, 14.018], [-6.875, 5.413, 14.018], [-4.063, 5.954, 14.018], [-5.0, 3.248, 14.018], [-5.938, 0.541, 14.018], [-6.875, -2.165, 14.018], [-0.312, 1.624, 14.018], [-7.813, 2.706, 14.018], [-1.25, 6.496, 14.018], [0.0, 0.0, 11.636], [-0.938, 4.872, 11.636], [-1.875, 2.165, 11.636], [-2.813, -0.541, 11.636], [-3.75, -3.248, 11.636], [-2.813, 7.037, 11.636], [-3.75, 4.33, 11.636], [-4.688, 1.624, 11.636], [-5.625, -1.083, 11.636], [-6.563, -3.789, 11.636], [-6.563, 3.789, 11.636], [-7.5, 1.083, 11.636], [-3.125, 8.661, 9.214], [-2.188, 3.789, 9.214], [-3.125, 1.083, 9.214], [-4.063, -1.624, 9.214], [-6.875, 5.413, 9.214], [-4.063, 5.954, 9.214], [-5.0, 3.248, 9.214], [-5.938, 0.541, 9.214], [-6.875, -2.165, 9.214], [-0.312, 1.624, 9.214], [-7.813, 2.706, 9.214], [-1.25, 6.496, 9.214], [0.0, 0.0, 7.0], [-0.938, 4.872, 7.0], [-1.875, 2.165, 7.0], [-2.813, -0.541, 7.0], [-3.75, -3.248, 7.0], [-2.813, 7.037, 7.0], [-3.75, 4.33, 7.0], [-4.688, 1.624, 7.0], [-5.625, -1.083, 7.0], [-6.563, -3.789, 7.0], [-6.563, 3.789, 7.0], [-7.5, 1.083, 7.0]]}, "structure_after_dft": {"cell_A": [[-1.875, 9.743, 0.0], [-7.5, -6.496, 0.0], [0.0, 0.0, 31.028]], "symbols": ["Ga", "Ga", "Se", "Se", "Ga", "Ga", "Se", "Se", "Ga", "Ga", "Se", "Se", "Ga", "Ga", "Se", "Se", "Ga", "Ga", "Se", "Se", "Ga", "Ga", "Se", "Se", "Ga", "Ga", "Se", "Se", "Ti", "Ti", "Ti", "Ti", "Ti", "Ti", "Ti", "Ti", "Ti", "Ti", "Ti", "Ti", "Ti", "Ti", "Ti", "Ti", "Ti", "Ti", "Ti", "Ti", "Ti", "Ti", "Ti", "Ti", "Ti", "Ti", "Ti", "Ti", "Ti", "Ti", "Ti", "Ti", "Ti", "Ti", "Ti", "Ti", "Ti", "Ti", "Ti", "Ti", "Ti", "Ti", "Ti", "Ti", "Ti", "Ti", "Ti", "Ti", "Ti", "Ti", "Ti", "Ti", "Ti", "Ti", "Ti", "Ti", "Ti", "Ti", "Ti", "Ti"], "positions_A": [[-6.274, -1.129, 22.671], [-6.606, 0.051, 20.547], [-6.364, 0.991, 24.001], [-5.266, 0.157, 18.392], [-8.268, 2.113, 22.864], [-8.443, 1.659, 20.464], [-8.2, 4.391, 23.685], [-7.978, 2.716, 18.242], [-4.617, 1.907, 22.569], [-3.96, 1.729, 20.126], [-4.473, 4.176, 23.515], [-4.635, 3.576, 18.514], [-6.352, 5.271, 22.299], [-5.292, 5.607, 20.056], [-6.305, 7.387, 23.638], [-6.942, 6.43, 18.285], [-0.778, 2.119, 22.522], [-1.495, 1.493, 20.298], [-0.668, 4.233, 23.746], [-0.74, 2.315, 18.108], [-2.489, 5.397, 22.653], [-2.865, 6.247, 20.403], [-2.608, 7.458, 24.054], [-1.826, 5.701, 18.184], [-4.38, 8.509, 22.678], [-3.393, 8.793, 20.446], [-4.515, 10.725, 23.749], [-3.944, 8.303, 18.032], [-0.259, 0.049, 16.432], [-0.8, 4.637, 16.254], [-2.174, 2.131, 16.171], [-3.119, -0.325, 16.182], [-3.551, -3.165, 16.314], [-2.697, 7.095, 16.25], [-3.629, 4.45, 16.395], [-4.896, 1.791, 16.471], [-5.625, -1.299, 16.359], [-6.517, -3.94, 16.288], [-6.473, 3.924, 16.525], [-7.475, 0.908, 16.488], [-3.125, 8.661, 14.025], [-2.188, 3.789, 14.025], [-3.125, 1.083, 14.025], [-4.063, -1.624, 14.025], [-6.875, 5.413, 14.025], [-4.063, 5.954, 14.025], [-5.0, 3.248, 14.025], [-5.938, 0.541, 14.025], [-6.875, -2.165, 14.025], [-0.312, 1.624, 14.025], [-7.813, 2.706, 14.025], [-1.25, 6.496, 14.025], [0.0, 0.0, 11.668], [-0.938, 4.872, 11.668], [-1.875, 2.165, 11.668], [-2.813, -0.541, 11.668], [-3.75, -3.248, 11.668], [-2.813, 7.037, 11.668], [-3.75, 4.33, 11.668], [-4.688, 1.624, 11.668], [-5.625, -1.083, 11.668], [-6.563, -3.789, 11.668], [-6.563, 3.789, 11.668], [-7.5, 1.083, 11.668], [-3.125, 8.661, 9.249], [-2.188, 3.789, 9.249], [-3.125, 1.083, 9.249], [-4.063, -1.624, 9.249], [-6.875, 5.413, 9.249], [-4.063, 5.954, 9.249], [-5.0, 3.248, 9.249], [-5.938, 0.541, 9.249], [-6.875, -2.165, 9.249], [-0.312, 1.624, 9.249], [-7.813, 2.706, 9.249], [-1.25, 6.496, 9.249], [0.0, 0.0, 7.056], [-0.938, 4.872, 7.056], [-1.875, 2.165, 7.056], [-2.813, -0.541, 7.056], [-3.75, -3.248, 7.056], [-2.813, 7.037, 7.056], [-3.75, 4.33, 7.056], [-4.688, 1.624, 7.056], [-5.625, -1.083, 7.056], [-6.563, -3.789, 7.056], [-6.563, 3.789, 7.056], [-7.5, 1.083, 7.056]]}}], "notes_on_the_results": {"notes": ["in the first cell, the contact's top atoms have rearranged, by up to 0.42 Å over the learned potential's relaxation and DFT's, while the slab's underside was held flat, so the barriers and the step in the vacuum level include any change that this makes in the contact", "a bond in the sheet has changed by over 10%, so the barriers only say where the free sheet's edges would lie"]}, "run_times": ["starting structure from the learned potential PET-MAD, 2 runs (76 to 88 atoms): 57 to 154 s each on 16 vCPUs (Intel Xeon).", "r²SCAN+rVV10 relaxation in our DFT code, 2 runs (76 to 88 atoms): 714 to 1,784 s each on 16 vCPUs (AMD EPYC).", "r²SCAN+rVV10 single point in our DFT code, 2 runs (76 to 88 atoms): 153 to 178 s each on 60 vCPUs (AMD EPYC, Intel Xeon).", "r²SCAN+rVV10 single points on the whole and its two parts in our DFT code, 2 runs (76 to 88 atoms): 175 to 354 s each on 16 vCPUs (AMD EPYC)."]}